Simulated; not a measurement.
{"formula": "SrPtZn2", "space_group": "Pnma", "property": "relaxed structure and formation energy", "method": {"name": "r²SCAN", "program": "our DFT code", "known_error": "On alloys and other crystals with few anions or none in our tests, it missed measured formation enthalpies by 0.05 eV per atom and volumes by 1.5% on average. Its competing phases and elements may have used any of our builds. Put on one zero, their energies agreed within 0.13 meV per atom in nine of ten, but about one magnetic run in fifty ended in another state."}, "notes": ["A learned potential took the relaxation's first steps, and DFT finished it. No distortion of lower symmetry was looked for, except any that an order of spins or orbitals brings, so the crystal may be unstable against one.", "The values with spin–orbit coupling rest on a further run, with no atom moved. All the others leave it out. In our tests on six compounds, our DFT code and VASP differed by 0.01 eV per atom on average in the coupling's effect on the formation energy.", "The hull is built from a list of measured and predicted phases of these elements, in the same method. Most of those were relaxed by a learned potential and then loosely by DFT, which in a few left the potential's cell as it was.", "In our tests the cohesive energies of 22 transition metals missed by 0.4 eV per atom on average, and a compound carries its elements' errors in proportion.", "The states at the Fermi level are averaged over about 0.1 eV.", "The formation energy is relative to fcc Sr (ferromagnetic in r²SCAN, unlike the real metal; the moments lower that metal by about 8 meV per Sr atom), fcc Pt and hcp Zn."], "caution": "Some of these results are doubtful; see the notes after them.", "structure": {"cell": {"a": 7.814, "b": 6.915, "c": 6.044}, "sites": [["Sr", "4c", 0.0395, 0.25, 0.1093], ["Pt", "4c", 0.3577, 0.25, 0.8402], ["Zn", "8d", 0.1487, 0.0604, 0.5827]], "relaxed_in": "r²SCAN", "before_relaxation": {"source": "a guess, made by putting other elements into another crystal's structure, and relaxing or resizing it with learned potentials", "space_group": "Pnma", "cell": {"a": 7.858, "b": 7.021, "c": 5.962}, "sites": [["Sr", "4c", 0.0375, 0.25, 0.1112], ["Pt", "4c", 0.3631, 0.25, 0.8474], ["Zn", "8d", 0.1537, 0.0625, 0.5863]]}}, "values": {"formation_energy_eV_per_atom": -0.633, "energy_above_hull_meV_per_atom": 0, "cohesive_energy_eV_per_atom": 3.24, "band_gap_eV": 0.0, "states_at_fermi_level_per_eV_per_atom": 0.35, "unenhanced_sommerfeld_coefficient_mJ_per_K2_per_mol_of_atoms": 0.83, "density_g_per_cm3": 8.41, "volume_Å3_per_atom": 20.41, "magnetic_order": "none", "formation_energy_with_spin_orbit_eV_per_atom": -0.62, "band_gap_with_spin_orbit_eV": 0.0, "states_at_fermi_level_with_spin_orbit_per_eV_per_atom": 0.32, "dimensions_of_bonding": 3, "is_polar": false, "nearest_neighbours_Å": {"Pt–Zn": 2.6, "Sr–Pt": 2.97}, "neighbours": {"Sr": "2 Pt at 2.97 and 3.07 Å, 10 Zn at 3.20 to 3.55 Å and 2 Sr at 3.75 Å [1 more Pt at 3.62 Å]", "Pt": "6 Zn (2 at 2.60, 2 at 2.61 and 2 at 2.67 Å) and 2 Sr at 2.97 and 3.07 Å", "Zn": "3 Pt (1 at 2.60, 1 at 2.61 and 1 at 2.67 Å), 2 Zn at 2.62 and 2.66 Å and 5 Sr at 3.20 to 3.55 Å [2 more Zn at 3.51 Å]"}, "lowest_mixture_of_other_formulas": [{"formula": "SrPtZn", "space_group": "P6_3/mmc", "share_of_atoms": 0.536, "formation_energy_eV_per_atom": -0.778, "structure_is_from": "Alexandria"}, {"formula": "SrPt2Zn4", "space_group": "P4_2/mnm", "share_of_atoms": 0.25, "formation_energy_eV_per_atom": -0.633, "structure_is_by_analogy": true}, {"formula": "SrZn5", "space_group": "Pnma", "share_of_atoms": 0.214, "formation_energy_eV_per_atom": -0.26, "structure_is_from": "the Materials Project"}], "energy_above_that_mixture_meV_per_atom": -2}, "notes_on_the_results": {"notes": ["Learned potentials relaxed some other structures of this formula and put them higher, and DFT didn't calculate them, so one may still be lower. The nearest is in space group Cmcm, and is estimated to lie about 10 meV per atom higher.", "The relaxed crystal is itself among the listed phases, one built by analogy with a form of CaPtZn₂.", "No lower state came from starting with parallel spins."]}, "run_times": {"relaxation_and_ground_state": ["The learned potential PET-MAD, first guess at the structure, which DFT may not use (16 atoms): 19 s on 4 vCPUs (AMD EPYC).", "Our DFT code, r²SCAN single point, 2 runs (16 atoms): 15 s (120 k-points, light settings) and 17 s (36 k-points, spin-polarised) on 4 vCPUs (AMD EPYC).", "Our DFT code, r²SCAN single point, 3 runs (16 atoms): from 10 s (120 k-points, spin-polarised, light settings) to 14 s (256 k-points) on 16 vCPUs, summing to 35 s.", "Our DFT code, r²SCAN relaxation (16 atoms, 120 k-points, 6 steps): 23 s on 16 vCPUs (AMD EPYC).", "Our DFT code, r²SCAN single point with band energies (16 atoms, 150 k-points, bands at 150 k-points): 20 s on 16 vCPUs (AMD EPYC).", "Our DFT code, r²SCAN single point with density of states (16 atoms, 64 k-points, 512-point k-mesh for the density of states): 17 s on 16 vCPUs (AMD EPYC).", "Our DFT code, r²SCAN+SOC single point with density of states (16 atoms, 64 k-points, 512-point k-mesh for the density of states): 60 s on 16 vCPUs (AMD EPYC).", "Together these used 45 vCPU-minutes."]}}